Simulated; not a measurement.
{"formula": "GaP", "space_group": "F-43m", "property": "a dopant's or impurity's charge states, levels and formation energy", "of": {"defect": "Te on P's site"}, "series": ["Guests on P's site in GaP (F-43m)", "Te on P's site in different crystals"], "results": {"r²SCAN": {"method": {"name": "r²SCAN supercell at one k-point, searched from several starting structures in PBEsol, corrected for its size, and set against HSE06's band edges, with the energies of the states that are stable or nearly so from a larger supercell of 128 atoms", "program": "VASP 6.6.1 for the supercells and the alignment of the band edges, and our DFT code for the host's permittivities, gap in HSE06 and competing phases, with our own scripts for the search, the relaxations and the size correction", "known_error": "As it's run here, 16 levels of single donors were 0.12 eV from measured ones on average, or 39% of their mean depth. It gave no value for 4 more, which may be the harder ones. The tests of the method as it's run here weren't blind: the calculation, and our rules for which values count, were refined after results on those cases had been seen, though nothing was fitted to them. With earlier builds and no larger supercell, a blind test missed our pass mark on 20 donors, whose depths were 0.15 eV from measured ones on average (75% of the mean depth). Formation energies were checked only for 8 interstitial 3d metals in Si, and were 0.43 eV (16%) from measured ones on average, and mostly too low.", "formation_energies": "They are VASP's, all raised by 0.01 eV, which is our DFT code's difference from it on single points at a charge of +1, each with its own elements. That is because VASP's PAW files here are lighter."}, "values": {"host_band_gap_in_HSE06_eV": 2.26, "stable_charges": [1, 0], "transition_levels": [{"charges": "+1/0", "rests_on": "a hydrogen-like model with r²SCAN's band mass", "above_valence_band_eV": 2.23, "below_conduction_band_eV": 0.03, "kind": "shallow donor"}], "formation_energy_with_fermi_level_at_valence_band_top_eV": {"+1": -0.28, "0": 1.95, "-1": 4.21}, "formation_energy_with_fermi_level_in_mid_gap_eV": 0.85, "growth_for_these_energies": {"favours_the_defect": "most", "chemical_potentials_from_elements_at_0_K_eV": {"Te": -0.89, "P": -1.05}, "in_equilibrium_with": ["solid GaTe from the Materials Project"]}}, "bader_charges": {"method": "Bader's partition of r²SCAN's density in our DFT code, on VASP's structures and spins, in units of e. They are usually much smaller than formal charges.", "by_the_cell's_charge": {"+1": {"guest": -0.54, "atom_that_it_replaces": -0.92, "nearest_neighbours": [{"element": "Ga", "count": 4, "mean_charge": 0.89, "in_the_perfect_crystal": 0.92}]}}}, "second_code": {"method": "Our DFT code repeated the stable states in r²SCAN as single points on VASP's structures and spins, with its own PAW files and its own energies of the elements. It then searched each for a lower electronic state, with the spin free and the atoms held. The structures, the band edges, any change in a larger supercell and any hydrogen-like estimate are taken from the first calculation, so those aren't checked.", "formation_energy_from_the_elements_in_mid_gap": {"VASP_eV": 1.0, "dft_eV": 1.01, "difference_as_percent": 0.8}, "search_by_charge": {"+1": "It found no state more than 0.05 eV lower."}}}, "HSE06": {"method": {"name": "HSE06 supercell at one k-point, with the atoms relaxed from where r²SCAN left them after a search in PBEsol, and corrected for its size, with r²SCAN's changes of energy in a larger supercell of 128 atoms", "program": "Our DFT code, after the semilocal runs in VASP 6.6.1, with our own scripts for the search, the relaxations and the size correction", "known_error": "As it's run here, 19 levels of single donors were 0.10 eV from measured ones on average, or 32% of their mean depth. It gave no value for 1 more, which may be the harder ones. The tests of the method as it's run here weren't blind: the calculation, and our rules for which values count, were refined after results on those cases had been seen, though nothing was fitted to them. With an earlier build of VASP, no larger supercell and the atoms held, a blind test missed our pass mark on 20 donors, whose depths were 0.13 eV from measured ones on average (59% of the mean depth)."}, "values": {"host_band_gap_eV": 2.26, "stable_charges": [1, 0], "transition_levels": [{"charges": "+1/0", "rests_on": "a hydrogen-like model with r²SCAN's band mass", "above_valence_band_eV": 2.23, "below_conduction_band_eV": 0.03, "kind": "shallow donor"}]}, "second_code": {"method": "For a random sample, VASP repeated this study in HSE06 with its own PAW files, from the same structures of r²SCAN's, which it relaxed. It shares the host's gap, the step from the supercell's k-point to the valence-band top, the permittivity and r²SCAN's changes in a larger supercell. It tried only the spins that r²SCAN had, and made no search for a lower state.", "formation_energy_from_the_elements_in_mid_gap": {"dft_eV": 0.94, "VASP_eV": 0.89, "difference_as_percent": -5.3}, "result": "Neither code has a settled deep level."}}, "DD-RSH-CAM": {"method": {"name": "DD-RSH-CAM supercell at one k-point, with the atoms relaxed from where r²SCAN left them after a search in PBEsol, and corrected for its size, with r²SCAN's changes of energy in a larger supercell of 128 atoms", "program": "Our DFT code, after the semilocal runs in VASP 6.6.1, with our own scripts for the search, the relaxations and the size correction", "known_error": "As it's run here, 20 levels of single donors were 0.15 eV from measured ones on average, or 50% of their mean depth, and mostly too deep. The tests of the method as it's run here weren't blind: the calculation, and our rules for which values count, were refined after results on those cases had been seen, though nothing was fitted to them. With an earlier build of VASP, no larger supercell and the atoms held, a blind test missed our pass mark on 17 donors, whose depths were 0.19 eV from measured ones on average (79% of the mean depth)."}, "values": {"host_band_gap_eV": 2.31, "stable_charges": [1, 0], "transition_levels": [{"charges": "+1/0", "rests_on": "a hydrogen-like model with r²SCAN's band mass", "above_valence_band_eV": 2.28, "below_conduction_band_eV": 0.03, "kind": "shallow donor"}]}, "second_code": {"method": "For a random sample, VASP repeated this study in DD-RSH-CAM with its own PAW files, from the same structures of r²SCAN's, which it relaxed. It shares the host's gap, the step from the supercell's k-point to the valence-band top, the permittivity and r²SCAN's changes in a larger supercell. It tried only the spins that r²SCAN had, and made no search for a lower state."}}}, "agreement": "The functionals r²SCAN, HSE06 and DD-RSH-CAM agree that this defect can turn positive (a donor level), and that it is stable at a charge of +1 and 0. A level counts here however deep it is, and needn't dope the crystal. The one level that can be compared is (+1/0): r²SCAN, HSE06 and DD-RSH-CAM make it shallow by the same hydrogen-like model, and differ by under 1% of the gap. These results aren't independent: the hybrids start from r²SCAN's structures and spins, or from each other's, and try no other charge, and r²SCAN takes HSE06's band edges.", "formation_energy_from_the_elements_in_mid_gap": {"about": "The guest comes from its element at 0 K, and any atom that it replaces returns to its own, so no compound limits their chemical potentials. The Fermi level is in the middle of HSE06's gap, and each method has its own lowest charge there. The elements have r²SCAN's structures and magnetic orders in each method, but for weak moments and moves worth under 0.05 eV, and any change that r²SCAN found in a larger supercell is added in each. Unless it's noted otherwise, the r²SCAN and rev-vdW-DF2 values are VASP's, shifted by our DFT code's difference from it on single points in r²SCAN. The HSE06 value comes from the same code and supercells as its levels, with no dispersion forces. The rev-vdW-DF2 value comes from single points in VASP on r²SCAN's structures and spins, at each charge within 0.5 eV of the lowest in r²SCAN. HSE06's and rev-vdW-DF2's formation energies haven't been checked against measurements.", "r²SCAN": {"program": "VASP, shifted towards our DFT code", "charge": 1, "energy_eV": 1.01}, "HSE06": {"program": "our DFT code", "charge": 1, "energy_eV": 0.94, "by_charge_with_fermi_level_at_valence_band_top_eV": {"+1": -0.19}}, "rev-vdW-DF2": {"program": "VASP, shifted towards our DFT code", "charge": 1, "energy_eV": 1.11}, "agreement": {"on_the_sign": "they agree", "spread_eV": 0.17, "spread_as_percent_of_the_mean_size": 17}}, "explaining_quantities": {"about": "These are for the first supercell, and the charges that came out stable, except those whose energy is only an estimate. Each functional relaxes from the last one's structure, and stops once it's predicted to gain under 8 meV more (16 in r²SCAN, after its first step), so distances may be a few hundredths of an Å off its own minimum, or still the last one's. One k-point can split bonds that should be equal, by as much as 6% for a soft centre in a narrow gap, and so a splitting of that size doesn't show a real distortion. A guest's move off its site may be false too. Orbitals are Kohn–Sham ones at the supercell's one k-point, which misses the band edges, and count from that functional's own valence-band top with no correction for the cell's charge, so they aren't transition levels. The nearest atoms needn't all be bonded.", "host_band_edges_on_r²SCAN's_structure_with_the_mean_potentials_aligned": {"r²SCAN": {"valence_band_top_eV": 0.0, "conduction_band_bottom_eV": 1.85}, "HSE06": {"valence_band_top_eV": -0.25, "conduction_band_bottom_eV": 2.01}}, "host_static_permittivity_in_r²SCAN_principal_values": [11.4, 11.4, 11.4], "r²SCAN": {"moments_and_shares": "within VASP's atomic spheres", "nearest_atoms_of_the_replaced_atom_Å": {"Ga": [2.36, 2.36, 2.36, 2.36]}, "by_charge": {"+1": {"no_atom_moved_in_this_functional": true, "nearest_atoms_Å": {"Ga": [2.61, 2.61, 2.62, 2.62]}, "guest_off_its_site_Å": 0.01, "largest_move_of_a_host_atom_Å": 0.26, "the_cell's_moment_μB": 0, "highest_filled_orbital": {"eV": -0.16, "percent_on_the_guest": 3}, "lowest_empty_orbital": {"eV": 2.15, "percent_on_the_guest": 3}}}}, "HSE06": {"moments_and_shares": "Hirshfeld's and Voronoi's, in our DFT code", "nearest_atoms_of_the_replaced_atom_Å": {"Ga": [2.36, 2.36, 2.36, 2.36]}, "by_charge": {"+1": {"no_atom_moved_in_this_functional": true, "nearest_atoms_Å": {"Ga": [2.61, 2.61, 2.62, 2.62]}, "guest_off_its_site_Å": 0.01, "largest_move_of_a_host_atom_Å": 0.26, "the_cell's_moment_μB": 0, "highest_filled_orbital": {"eV": -0.23, "percent_on_the_guest": 3}, "lowest_empty_orbital": {"eV": 2.58, "percent_on_the_guest": 2}}}}, "DD-RSH-CAM": {"moments_and_shares": "Hirshfeld's and Voronoi's, in our DFT code", "nearest_atoms_of_the_replaced_atom_Å": {"Ga": [2.36, 2.36, 2.36, 2.36]}, "by_charge": {"+1": {"no_atom_moved_in_this_functional": true, "nearest_atoms_Å": {"Ga": [2.61, 2.61, 2.62, 2.62]}, "guest_off_its_site_Å": 0.01, "largest_move_of_a_host_atom_Å": 0.26, "the_cell's_moment_μB": 0, "highest_filled_orbital": {"eV": -0.22, "percent_on_the_guest": 3}, "lowest_empty_orbital": {"eV": 2.64, "percent_on_the_guest": 2}}}}}, "structure": {"host": {"relaxed_in": "r²SCAN", "relaxed_by": "our DFT code", "cell": {"a": 5.452}, "sites": [["Ga", "4a", 0, 0, 0], ["P", "4c", 0.25, 0.25, 0.25]], "starting_structure": "a measured one from the Crystallography Open Database"}, "defect_in_r²SCAN": {"supercell_vectors_Å": [[-8.178, 0.0, 8.178], [0.0, 8.178, 8.178], [-8.178, 8.178, 0.0]], "the_16_nearest_atoms_from_the_guest_by_charge_Å": {"+1": [["Ga", 1.51, -1.49, 1.51], ["Ga", -1.52, -1.49, -1.52], ["Ga", 1.5, 1.53, -1.51], ["Ga", -1.51, 1.53, 1.5], ["P", 2.75, -2.74, -0.01], ["P", -0.02, -2.74, 2.75], ["P", -2.75, -2.74, 0.01], ["P", 0.01, -2.74, -2.75], ["P", -2.75, 0.0, 2.75], ["P", 2.75, 0.0, -2.75], ["P", 2.75, 0.04, 2.75], ["P", -2.75, 0.04, -2.76], ["P", 0.02, 2.77, 2.75], ["P", 2.75, 2.76, 0.02], ["P", -2.75, 2.76, -0.03], ["P", -0.03, 2.76, -2.75]]}}}, "notes": {"on all the methods": ["Charges from +1 to −1 were calculated, in a supercell of 54 atoms whose images lie 11.6 Å apart. There, at one mean-value k-point, away from Γ, VASP relaxed 28 defect structures with PBEsol, and then, with r²SCAN, the best at each charge that the defect held. A relaxation stops, often at its first step in the second functional, once it is predicted to gain under 4 meV more in the first or 8 meV in the second (16 after its first step), and that gain is counted. One that runs out of steps may have up to 50 meV left. The size correction (after Kumagai and Oba) uses a static permittivity of 11.4. Of the structures in PBEsol, 16 began from random distortions, at charges of +1 and −1, and four of these came to no usable end. Where PBEsol left other forms near the best there, the lowest few were relaxed in r²SCAN too. Last, one in PBEsol began from the best structure of a nearby charge. That stage found no clearly lower state that is counted.", "At a charge of +1, it has 4 Ga at 2.62 Å, where P had 4 Ga at 2.36 Å.", "Only the nearest neighbours are listed, so longer bonds may be left out.", "Every value leaves out spin–orbit coupling, which in r²SCAN narrows the host's gap by 0.03 eV (1%).", "The host was relaxed with its symmetry kept. On a coarser k-mesh that both codes took, VASP's gap with the supercell's PAW files differs from our DFT code's in HSE06 by +0.000 eV (+0.0%), and in DD-RSH-CAM by +0.011 eV (+0.5%).", "DD-RSH-CAM's share of exact exchange comes from the electronic permittivity in r²SCAN, and wasn't made self-consistent. Fitted to the screening in the random-phase approximation on r²SCAN's bands, its inverse range is 1.25 Å⁻¹.", "The search can still miss a lower structure. In 91 settled defects of a random sample, twelve further random starting structures at each charge that they held lowered the least energy at some Fermi level by over 0.1 eV in 11, in r²SCAN's first supercell. The median of those falls was 0.4 eV (17% of the gap), and the largest 1.9 eV. Counting unstable charges too, 27 of 424 states fell by over 0.1 eV. This record's values include no such further random structures.", "To scale any error here, 0.1 eV is 4.4% of this crystal's gap in HSE06. The tests and other runs of ours that the methods' notes cite mostly used earlier builds of the programs."], "on r²SCAN": ["Aligned by the mean electrostatic potential, HSE06's valence-band top lies 0.25 eV below r²SCAN's, and its conduction-band bottom 0.16 eV above r²SCAN's, whose gap is 1.85 eV with the supercell's settings. Unless it is said below, a deep level stays put while those edges move, so its depth changes by that edge's shift.", "With r²SCAN, VASP also relaxed the states that are stable or nearly so in a larger supercell, of 128 atoms whose images lie 15.4 Å apart, and corrected them likewise. That changed their energies by −0.04 eV at +1 and −0.02 eV at −1. The results include those changes, while the structures are the first cell's. Any other charge takes the change of the nearest one that was repeated. Counting from the valence-band top, the first cell alone gave (+1/0) shallow, about 0.034 eV from the conduction-band bottom by a hydrogen-like model; (0/−1) at 2.25 eV.", "The level (+1/0) is shallow: no deeper state of its electron was found by a search that began in PBEsol, and a hydrogen-like model with a calculated band mass of 0.32 free-electron masses binds it by roughly 0.034 eV. No negative state was found to be stable in the gap (though −1 misses by under 0.01 eV).", "At a charge of −1 it or the atoms near it can rearrange, but the best such structure that was found misses being stable by 0.00 eV where it comes nearest: it has 3 Ga at 2.61 Å, where P had 4 Ga at 2.36 Å (of which 1 Ga is now 3.38 Å away), and lies 0.3 Å off the site, and one Ga atom has moved 1.4 Å away from the defect's site.", "With the Fermi level less than 0.28 eV above the valence-band top its energy is below zero, so it would form until it had pushed the Fermi level back.", "The chemical potentials rest on energies at 0 K in r²SCAN, by our DFT code, of the elements, the host and any competing phases, each relaxed within its symmetry and searched for lower magnetic states in small cells. Those phases were picked from lists of known and predicted crystals by earlier calculations and learned potentials' estimates, so one may have been missed. Unmeasured cells that seem to be only the host with a little of the guest weren't counted.", "The formation energy depends only on the difference between the two chemical potentials, and other pairs may give the same."], "on HSE06": ["Our DFT code then relaxed the perfect cell and three of the defect's structures in HSE06, on the same lattice. The perfect cell's atoms hardly moved. The valence-band top is the perfect cell's highest level, moved by HSE06's step from its k-point to the true top, and the gap of 2.3 eV is HSE06's by our DFT code.", "At each structure's end our DFT code searched for a lower electronic state, with the net spin free. The atoms were held in that search, so it can miss a state that is lower only once they have moved. For the states that count it found none more than 0.03 eV lower.", "With r²SCAN, VASP also relaxed the states that are stable or nearly so in a larger supercell, of 128 atoms whose images lie 15.4 Å apart, and corrected them likewise. That changed their energies by −0.04 eV at +1 and −0.02 eV at −1. HSE06 wasn't run in that cell, and its energies at those charges are given the same changes. Any other charge takes the change of the nearest one that was repeated.", "As the Fermi level rises through the gap, the defect's charge goes from +1 to 0. (+1/0) is shallow: no deeper state of its electron was found, and a hydrogen-like model with a calculated band mass of 0.32 free-electron masses binds it by roughly 0.034 eV. No negative state was found to be stable in the gap (though the crossing (+1/−1) lies only 0.03 eV inside the conduction band).", "Counting from the valence-band top, the study from r²SCAN's energies, in the same gap, has (+1/0) shallow, about 0.034 eV from the conduction-band bottom by a hydrogen-like model.", "At a charge of −1 it can rearrange, but the best such structure that was found misses being stable by 0.10 eV where it comes nearest: it has 3 Ga at 2.61 Å, where P had 4 Ga at 2.36 Å (of which 1 Ga is now 3.32 Å away), and lies 0.4 Å off the site, and one Ga atom has moved 1.3 Å away from the defect's site.", "In HSE06 some of the charge is in a band at a charge of 0, so that state is left out.", "The defect's own relaxation in HSE06 gained 0.00 eV at +1 and 0.02 eV at −1.", "These further numbers aren't settled. A state at a charge of 0 isn't counted, since some of the charge is in a band. If it is counted, then by HSE06's own states, at +1, 0 and −1, (+1/0) lies 0.05 eV inside the conduction band. The energy of so spread an electron depends on the cell. At its one k-point, the perfect crystal's lowest empty level lies 0.43 eV above the conduction-band bottom, and the electron gains up to 0.12 eV by exchange with itself.", "A shallow level's depth isn't the hybrid's own, since the model takes the mass and permittivity that the study in r²SCAN used."], "on DD-RSH-CAM": ["Our DFT code then relaxed the perfect cell and three of the defect's structures in DD-RSH-CAM, on the same lattice. The perfect cell's atoms hardly moved. The valence-band top is the perfect cell's highest level, moved by DD-RSH-CAM's step from its k-point to the true top, and the gap of 2.3 eV is DD-RSH-CAM's by our DFT code. DD-RSH-CAM's share of exact exchange falls from 100% at short range to 11% at long range, which is the inverse of the crystal's electronic permittivity, and is half way between at 0.4 Å.", "At each structure's end our DFT code searched for a lower electronic state, with the net spin free. The atoms were held in that search, so it can miss a state that is lower only once they have moved. For the states that count it found none more than 0.03 eV lower.", "With r²SCAN, VASP also relaxed the states that are stable or nearly so in a larger supercell, of 128 atoms whose images lie 15.4 Å apart, and corrected them likewise. That changed their energies by −0.04 eV at +1 and −0.02 eV at −1. DD-RSH-CAM wasn't run in that cell, and its energies at those charges are given the same changes. Any other charge takes the change of the nearest one that was repeated.", "As the Fermi level rises through the gap, the defect's charge goes from +1 to 0. (+1/0) is shallow: no deeper state of its electron was found, and a hydrogen-like model with a calculated band mass of 0.32 free-electron masses binds it by roughly 0.034 eV. No negative state was found to be stable in the gap (though −1 misses by only 0.03 eV).", "Counting from the valence-band top, the study from r²SCAN's energies, in HSE06's gap of 2.3 eV, has (+1/0) shallow, about 0.034 eV from the conduction-band bottom by a hydrogen-like model.", "At a charge of −1 it can rearrange, but the best such structure that was found misses being stable by 0.03 eV where it comes nearest: it has 3 Ga at 2.61 Å, where P had 4 Ga at 2.36 Å (of which 1 Ga is now 3.29 Å away), and lies 0.4 Å off the site, and one Ga atom has moved 1.3 Å away from the defect's site.", "In DD-RSH-CAM some of the charge is in a band at a charge of 0, so that state is left out.", "The defect's own relaxation in DD-RSH-CAM gained 0.00 eV at +1 and 0.03 eV at −1.", "These further numbers aren't settled. A state at a charge of 0 isn't counted, since some of the charge is in a band. If it is counted, then by DD-RSH-CAM's own states, at +1, 0 and −1, (+1/0) lies 0.03 eV below the conduction-band bottom. The energy of so spread an electron depends on the cell. At its one k-point, the perfect crystal's lowest empty level lies 0.43 eV above the conduction-band bottom, and the electron gains up to 0.19 eV by exchange with itself.", "A shallow level's depth isn't the hybrid's own, since the model takes the mass and permittivity that the study in r²SCAN used."]}, "run_times": ["HSE06 single point, with a search for lower states, in our DFT code (54 atoms): 87 s on 8 vCPUs (AMD EPYC).", "HSE06 relaxation, with a search for lower states, in our DFT code, 4 runs (54 atoms): 44 to 447 s each on 8 vCPUs (AMD EPYC, Intel Xeon).", "HSE06 band edges of the host in our DFT code (2 atoms): 6 s on 16 vCPUs (AMD EPYC).", "DD-RSH-CAM single point, with a search for lower states, in our DFT code (54 atoms): 125 s on 8 vCPUs (AMD EPYC).", "DD-RSH-CAM relaxation, with a search for lower states, in our DFT code, 4 runs (54 atoms): 57 to 266 s each on 8 vCPUs (AMD EPYC, Intel Xeon).", "DD-RSH-CAM band edges of the host in our DFT code (2 atoms): 6 s on 16 vCPUs (AMD EPYC).", "HSE06 single point of a reference in our DFT code, 2 runs (3 to 4 atoms): 9 to 22 s each on 8 vCPUs (AMD EPYC).", "r²SCAN single point, with a search for lower states, in our DFT code, 2 runs (54 atoms): 28 to 39 s each on 8 vCPUs (AMD EPYC, Intel Xeon).", "r²SCAN single point of a reference in our DFT code, 2 runs (3 to 4 atoms): 3 to 5 s each on 8 vCPUs (AMD EPYC)."]}